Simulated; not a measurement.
{"material": "amorphous Ge₂In₂O₇ on GaN", "family": "amorphous insulators on GaN and silicon carbide", "design": {"channel": "GaN", "host": "In", "guest": "Ge", "share": 0.5, "nitrogen": 0}, "what": "one periodic stack of amorphous Ge₂In₂O₇ and GaN(0001), with two interfaces", "formula": "Ga120In22Ge22H18N120O86", "method": "Quenched from the melt with the learned potential PET-MAD, and partly relaxed in r²SCAN with the channel's inner planes held. The barriers use this stack's line-up, HSE06 edges for the channel, and dielectric-dependent PBE0 edges for the vibrating glass. The channel is two mirrored halves, whose backs are capped with hydrogen and face each other across a gap.", "check_against_measurements": {"summary": "Barriers for holes were compared with 18 photoemission values from three groups, mostly of simple oxides on GaN. A change of insulator within one group's values was 0.63 eV off, against 1.03 eV for predicting no change, but among the metal oxides alone it was hardly better than predicting no change. Barriers for electrons failed the same check (1.6 eV off, no better than no change), and oxynitrides, the interface's own dipole and the other properties are unchecked.", "properties": {"barrier for holes": {"bar": "missed, with an error in a change of 0.63 eV, where 0.5 was allowed and predicting no change gives 1.03", "least_change_taken_as_resolved": "0.65 eV"}}, "failed": {"barrier for electrons": "an error in a change of 1.63 eV, against a bar of 0.50 and 1.60 for predicting no change"}}, "known_limit": "Against 12 measured cases on GaN and SiC, ten of this method's conduction edges were within about 0.8 eV, as often high as low. MgO's was about 3 eV too low, and that of an oxide of Al and Ti 1.5 eV too high. So a change in the barrier for electrons between insulators was no better than predicting none.", "caveats": ["By our own rule, a cell is partly crystallised if its cations' strongest Bragg peak is over half a perfect crystal's. Glassy ones have 0.15 to 0.4 of it, and some lie between.", "The hybrid's gaps of these glasses can miss those of real films by about 2 eV either way. Silica's is 9.9 eV against a measured 8.9 (Afanas'ev and Stesmans, 2000), and MgO's barriers on GaN are 2.3 eV for holes and 0.1 for electrons, against a measured 1.2 and 2.8 (Supardan and colleagues, 2019)."], "quench_ps": 13.8, "partly_crystallised": false, "strongest_bragg_peak_of_the_cations": 0.288, "barriers_ev": {"electrons": -0.615, "holes": 1.426}, "r2scan_gap_at_one_k_point_ev": 1.74, "largest_force_left_ev_angstrom": 0.104, "structure_from_learned_potential": {"lattice_angstrom": [[9.567, 5.524, 0.0], [-9.567, 5.524, 0.0], [0.0, 0.0, 46.504]], "sites_fractional": [["Ga", 0.9942, 0.4968, 0.6027], ["Ga", 0.1659, 0.8323, 0.6027], ["Ga", 0.997, 0.9992, 0.6046], ["Ga", 0.1612, 0.3303, 0.6016], ["Ga", 0.3299, 0.6659, 0.6014], ["Ga", 0.3277, 0.1623, 0.6034], ["Ga", 0.4952, 0.4998, 0.6036], ["Ga", 0.6626, 0.8296, 0.6024], ["Ga", 0.5022, 0.0003, 0.6041], ["Ga", 0.6626, 0.3333, 0.6031], ["Ga", 0.8296, 0.6654, 0.6046], ["Ga", 0.8301, 0.1686, 0.6033], ["N", 0.1621, 0.6641, 0.5893], ["N", 0.3337, 0.9975, 0.5897], ["N", 0.1634, 0.1649, 0.5892], ["N", 0.3286, 0.4992, 0.5888], ["N", 0.495, 0.8316, 0.5889], ["N", 0.4941, 0.3317, 0.59], ["N", 0.6633, 0.6633, 0.5894], ["N", 0.8306, 0.0, 0.5901], ["N", 0.6645, 0.1674, 0.589], ["N", 0.8303, 0.4998, 0.5895], ["N", 0.9985, 0.8328, 0.5903], ["N", 0.9966, 0.3333, 0.5888], ["Ga", 0.1659, 0.6663, 0.5473], ["Ga", 0.334, 0.9997, 0.5478], ["Ga", 0.1663, 0.166, 0.5476], ["Ga", 0.3331, 0.4999, 0.5472], ["Ga", 0.4995, 0.8337, 0.5473], ["Ga", 0.4992, 0.3331, 0.548], ["Ga", 0.6664, 0.6659, 0.5477], ["Ga", 0.8335, 0.0004, 0.548], ["Ga", 0.6665, 0.1668, 0.5476], ["Ga", 0.8328, 0.5002, 0.5478], ["Ga", 0.9994, 0.8333, 0.5481], ["Ga", 0.9994, 0.3333, 0.5472], ["N", 0.0, 0.5, 0.5337], ["N", 0.1667, 0.8333, 0.5337], ["N", 0.0, 0.0, 0.5337], ["N", 0.1667, 0.3333, 0.5337], ["N", 0.3333, 0.6667, 0.5337], ["N", 0.3333, 0.1667, 0.5337], ["N", 0.5, 0.5, 0.5337], ["N", 0.6667, 0.8333, 0.5337], ["N", 0.5, 0.0, 0.5337], ["N", 0.6667, 0.3333, 0.5337], ["N", 0.8333, 0.6667, 0.5337], ["N", 0.8333, 0.1667, 0.5337], ["Ga", 0.0, 0.5, 0.4916], ["Ga", 0.1667, 0.8333, 0.4916], ["Ga", 0.0, 0.0, 0.4916], ["Ga", 0.1667, 0.3333, 0.4916], ["Ga", 0.3333, 0.6667, 0.4916], ["Ga", 0.3333, 0.1667, 0.4916], ["Ga", 0.5, 0.5, 0.4916], ["Ga", 0.6667, 0.8333, 0.4916], ["Ga", 0.5, 0.0, 0.4916], ["Ga", 0.6667, 0.3333, 0.4916], ["Ga", 0.8333, 0.6667, 0.4916], ["Ga", 0.8333, 0.1667, 0.4916], ["N", 0.1667, 0.6667, 0.4779], ["N", 0.3333, 1.0, 0.4779], ["N", 0.1667, 0.1667, 0.4779], ["N", 0.3333, 0.5, 0.4779], ["N", 0.5, 0.8333, 0.4779], ["N", 0.5, 0.3333, 0.4779], ["N", 0.6667, 0.6667, 0.4779], ["N", 0.8333, 1.0, 0.4779], ["N", 0.6667, 0.1667, 0.4779], ["N", 0.8333, 0.5, 0.4779], ["N", 0.0, 0.8333, 0.4779], ["N", 1.0, 0.3333, 0.4779], ["Ga", 0.1667, 0.6667, 0.4358], ["Ga", 0.3333, 1.0, 0.4358], ["Ga", 0.1667, 0.1667, 0.4358], ["Ga", 0.3333, 0.5, 0.4358], ["Ga", 0.5, 0.8333, 0.4358], ["Ga", 0.5, 0.3333, 0.4358], ["Ga", 0.6667, 0.6667, 0.4358], ["Ga", 0.8333, 1.0, 0.4358], ["Ga", 0.6667, 0.1667, 0.4358], ["Ga", 0.8333, 0.5, 0.4358], ["Ga", 0.0, 0.8333, 0.4358], ["Ga", 1.0, 0.3333, 0.4358], ["N", 0.0, 0.5, 0.422], ["N", 0.1667, 0.8333, 0.422], ["N", 0.0, 0.0, 0.422], ["N", 0.1667, 0.3333, 0.422], ["N", 0.3333, 0.6667, 0.422], ["N", 0.3333, 0.1667, 0.422], ["N", 0.5, 0.5, 0.422], ["N", 0.6667, 0.8333, 0.422], ["N", 0.5, 0.0, 0.422], ["N", 0.6667, 0.3333, 0.422], ["N", 0.8333, 0.6667, 0.422], ["N", 0.8333, 0.1667, 0.422], ["Ga", 0.0, 0.5, 0.3799], ["Ga", 0.1667, 0.8333, 0.3799], ["Ga", 0.0, 0.0, 0.3799], ["Ga", 0.1667, 0.3333, 0.3799], ["Ga", 0.3333, 0.6667, 0.3799], ["Ga", 0.3333, 0.1667, 0.3799], ["Ga", 0.5, 0.5, 0.3799], ["Ga", 0.6667, 0.8333, 0.3799], ["Ga", 0.5, 0.0, 0.3799], ["Ga", 0.6667, 0.3333, 0.3799], ["Ga", 0.8333, 0.6667, 0.3799], ["Ga", 0.8333, 0.1667, 0.3799], ["N", 0.1667, 0.6667, 0.3662], ["N", 0.3333, 1.0, 0.3662], ["N", 0.1667, 0.1667, 0.3662], ["N", 0.3333, 0.5, 0.3662], ["N", 0.5, 0.8333, 0.3662], ["N", 0.5, 0.3333, 0.3662], ["N", 0.6667, 0.6667, 0.3662], ["N", 0.8333, 1.0, 0.3662], ["N", 0.6667, 0.1667, 0.3662], ["N", 0.8333, 0.5, 0.3662], ["N", 0.0, 0.8333, 0.3662], ["N", 1.0, 0.3333, 0.3662], ["H", 0.3333, 1.0, 0.3442], ["H", 0.1667, 0.1667, 0.3442], ["H", 0.3333, 0.5, 0.3442], ["H", 0.5, 0.8333, 0.3442], ["H", 0.6667, 0.6667, 0.3442], ["H", 0.6667, 0.1667, 0.3442], ["H", 0.8333, 0.5, 0.3442], ["H", 0.0, 0.8333, 0.3442], ["H", 1.0, 0.3333, 0.3442], ["Ga", 0.9981, 0.4947, 0.9984], ["Ga", 0.1661, 0.8336, 0.0024], ["Ga", 0.0058, 0.0052, 0.0013], ["Ga", 0.1654, 0.3324, 0.0008], ["Ga", 0.3333, 0.6681, 0.0004], ["Ga", 0.3322, 0.1696, 0.9984], ["Ga", 0.5006, 0.4995, 0.9992], ["Ga", 0.6701, 0.8335, 0.9999], ["Ga", 0.4986, 0.0005, 0.9993], ["Ga", 0.6654, 0.3321, 0.9973], ["Ga", 0.8395, 0.6671, 0.9994], ["Ga", 0.8341, 0.1679, 0.0009], ["N", 0.1644, 0.6632, 0.0139], ["N", 0.3347, 0.003, 0.0136], ["N", 0.1693, 0.1702, 0.0151], ["N", 0.3339, 0.5015, 0.0131], ["N", 0.5021, 0.8348, 0.0131], ["N", 0.5002, 0.3343, 0.0131], ["N", 0.6694, 0.6659, 0.0131], ["N", 0.8347, 0.0008, 0.0139], ["N", 0.6649, 0.1648, 0.0131], ["N", 0.8332, 0.4975, 0.0129], ["N", 0.0008, 0.8358, 0.0144], ["N", 0.9998, 0.3321, 0.0145], ["Ga", 0.1658, 0.6651, 0.0557], ["Ga", 0.3342, 0.0014, 0.0555], ["Ga", 0.1677, 0.1674, 0.0562], ["Ga", 0.3338, 0.5001, 0.0554], ["Ga", 0.5006, 0.834, 0.0554], ["Ga", 0.5003, 0.3334, 0.0549], ["Ga", 0.6671, 0.6662, 0.0552], ["Ga", 0.8335, 0.0002, 0.0557], ["Ga", 0.6662, 0.1668, 0.0552], ["Ga", 0.8331, 0.4991, 0.0549], ["Ga", 0.9996, 0.8334, 0.0561], ["Ga", 0.0001, 0.3336, 0.0559], ["N", 0.0, 0.5, 0.0696], ["N", 0.1667, 0.8333, 0.0696], ["N", 0.0, 0.0, 0.0696], ["N", 0.1667, 0.3333, 0.0696], ["N", 0.3333, 0.6667, 0.0696], ["N", 0.3333, 0.1667, 0.0696], ["N", 0.5, 0.5, 0.0696], ["N", 0.6667, 0.8333, 0.0696], ["N", 0.5, 0.0, 0.0696], ["N", 0.6667, 0.3333, 0.0696], ["N", 0.8333, 0.6667, 0.0696], ["N", 0.8333, 0.1667, 0.0696], ["Ga", 0.0, 0.5, 0.1117], ["Ga", 0.1667, 0.8333, 0.1117], ["Ga", 0.0, 0.0, 0.1117], ["Ga", 0.1667, 0.3333, 0.1117], ["Ga", 0.3333, 0.6667, 0.1117], ["Ga", 0.3333, 0.1667, 0.1117], ["Ga", 0.5, 0.5, 0.1117], ["Ga", 0.6667, 0.8333, 0.1117], ["Ga", 0.5, 0.0, 0.1117], ["Ga", 0.6667, 0.3333, 0.1117], ["Ga", 0.8333, 0.6667, 0.1117], ["Ga", 0.8333, 0.1667, 0.1117], ["N", 0.1667, 0.6667, 0.1255], ["N", 0.3333, 1.0, 0.1255], ["N", 0.1667, 0.1667, 0.1255], ["N", 0.3333, 0.5, 0.1255], ["N", 0.5, 0.8333, 0.1255], ["N", 0.5, 0.3333, 0.1255], ["N", 0.6667, 0.6667, 0.1255], ["N", 0.8333, 1.0, 0.1255], ["N", 0.6667, 0.1667, 0.1255], ["N", 0.8333, 0.5, 0.1255], ["N", 0.0, 0.8333, 0.1255], ["N", 1.0, 0.3333, 0.1255], ["Ga", 0.1667, 0.6667, 0.1675], ["Ga", 0.3333, 1.0, 0.1675], ["Ga", 0.1667, 0.1667, 0.1675], ["Ga", 0.3333, 0.5, 0.1675], ["Ga", 0.5, 0.8333, 0.1675], ["Ga", 0.5, 0.3333, 0.1675], ["Ga", 0.6667, 0.6667, 0.1675], ["Ga", 0.8333, 1.0, 0.1675], ["Ga", 0.6667, 0.1667, 0.1675], ["Ga", 0.8333, 0.5, 0.1675], ["Ga", 0.0, 0.8333, 0.1675], ["Ga", 1.0, 0.3333, 0.1675], ["N", 0.0, 0.5, 0.1813], ["N", 0.1667, 0.8333, 0.1813], ["N", 0.0, 0.0, 0.1813], ["N", 0.1667, 0.3333, 0.1813], ["N", 0.3333, 0.6667, 0.1813], ["N", 0.3333, 0.1667, 0.1813], ["N", 0.5, 0.5, 0.1813], ["N", 0.6667, 0.8333, 0.1813], ["N", 0.5, 0.0, 0.1813], ["N", 0.6667, 0.3333, 0.1813], ["N", 0.8333, 0.6667, 0.1813], ["N", 0.8333, 0.1667, 0.1813], ["Ga", 0.0, 0.5, 0.2234], ["Ga", 0.1667, 0.8333, 0.2234], ["Ga", 0.0, 0.0, 0.2234], ["Ga", 0.1667, 0.3333, 0.2234], ["Ga", 0.3333, 0.6667, 0.2234], ["Ga", 0.3333, 0.1667, 0.2234], ["Ga", 0.5, 0.5, 0.2234], ["Ga", 0.6667, 0.8333, 0.2234], ["Ga", 0.5, 0.0, 0.2234], ["Ga", 0.6667, 0.3333, 0.2234], ["Ga", 0.8333, 0.6667, 0.2234], ["Ga", 0.8333, 0.1667, 0.2234], ["N", 0.1667, 0.6667, 0.2372], ["N", 0.3333, 1.0, 0.2372], ["N", 0.1667, 0.1667, 0.2372], ["N", 0.3333, 0.5, 0.2372], ["N", 0.5, 0.8333, 0.2372], ["N", 0.5, 0.3333, 0.2372], ["N", 0.6667, 0.6667, 0.2372], ["N", 0.8333, 1.0, 0.2372], ["N", 0.6667, 0.1667, 0.2372], ["N", 0.8333, 0.5, 0.2372], ["N", 0.0, 0.8333, 0.2372], ["N", 1.0, 0.3333, 0.2372], ["H", 0.3333, 1.0, 0.2591], ["H", 0.1667, 0.1667, 0.2591], ["H", 0.3333, 0.5, 0.2591], ["H", 0.5, 0.8333, 0.2591], ["H", 0.6667, 0.6667, 0.2591], ["H", 0.6667, 0.1667, 0.2591], ["H", 0.8333, 0.5, 0.2591], ["H", 0.0, 0.8333, 0.2591], ["H", 1.0, 0.3333, 0.2591], ["O", 0.8189, 0.6613, 0.643], ["Ge", 0.2615, 0.73, 0.7718], ["In", 0.634, 0.4377, 0.7279], ["O", 0.5729, 0.8054, 0.8533], ["O", 0.8336, 0.7232, 0.907], ["O", 0.3718, 0.8841, 0.7507], ["O", 0.3461, 0.0812, 0.7842], ["O", 0.0192, 0.1922, 0.9192], ["O", 0.1565, 0.3404, 0.6417], ["O", 0.9413, 0.1546, 0.8317], ["O", 0.2686, 0.6457, 0.8653], ["O", 0.8768, 0.6871, 0.8049], ["O", 0.329, 0.0983, 0.8717], ["O", 0.9923, 0.4682, 0.9595], ["O", 0.9364, 0.6431, 0.757], ["O", 0.6233, 0.1947, 0.6931], ["O", 0.6417, 0.3138, 0.9591], ["O", 0.0029, 0.3925, 0.8635], ["Ge", 0.8528, 0.531, 0.7883], ["O", 0.1548, 0.167, 0.6907], ["Ge", 0.9937, 0.3335, 0.9388], ["O", 0.3127, 0.126, 0.6423], ["O", 0.457, 0.3511, 0.697], ["O", 0.844, 0.1934, 0.6425], ["In", 0.6843, 0.8413, 0.716], ["O", 0.5877, 0.2656, 0.8929], ["Ge", 0.6212, 0.9336, 0.6618], ["In", 0.1468, 0.9759, 0.6703], ["Ge", 0.5315, 0.2473, 0.7827], ["O", 0.1403, 0.9756, 0.8281], ["O", 0.689, 0.6697, 0.6989], ["O", 0.9309, 0.2793, 0.7009], ["In", 0.8082, 0.332, 0.6694], ["In", 0.3904, 0.6388, 0.8337], ["Ge", 0.2657, 0.9508, 0.8109], ["O", 0.2359, 0.789, 0.9126], ["In", 0.1594, 0.3708, 0.7706], ["In", 0.922, 0.1789, 0.8767], ["O", 0.2851, 0.4689, 0.6933], ["O", 0.8421, 0.2769, 0.9116], ["O", 0.3017, 0.3234, 0.9154], ["Ge", 0.8626, 0.7154, 0.8696], ["O", 0.1732, 0.8243, 0.9631], ["O", 0.6243, 0.1592, 0.7898], ["O", 0.2449, 0.2796, 0.7429], ["Ge", 0.5954, 0.8488, 0.8908], ["O", 0.7791, 0.9932, 0.6833], ["O", 0.8105, 0.513, 0.695], ["In", 0.8064, 0.3936, 0.876], ["O", 0.131, 0.0174, 0.9157], ["O", 0.6289, 0.8097, 0.6405], ["O", 0.0762, 0.1002, 0.8635], ["O", 0.3101, 0.178, 0.9602], ["Ge", 0.2906, 0.3219, 0.7066], ["O", 0.1665, 0.7888, 0.7925], ["Ge", 0.6039, 0.6683, 0.7687], ["O", 0.608, 0.6877, 0.807], ["O", 0.9827, 0.5746, 0.8964], ["In", 0.4259, 0.3079, 0.8855], ["O", 0.5359, 0.9691, 0.8994], ["In", 0.4885, 0.008, 0.7146], ["In", 0.2616, 0.0811, 0.7435], ["Ge", 0.32, 0.8295, 0.9452], ["O", 0.1584, 0.3345, 0.9604], ["O", 0.6973, 0.9787, 0.8096], ["O", 0.7282, 0.1971, 0.8532], ["In", 0.3387, 0.5185, 0.9346], ["O", 0.822, 0.8339, 0.853], ["O", 0.0074, 0.0104, 0.6436], ["Ge", 0.3438, 0.3441, 0.8186], ["O", 0.3267, 0.4773, 0.8006], ["O", 0.9137, 0.4349, 0.8053], ["O", 0.9912, 0.8059, 0.692], ["O", 0.5356, 0.0101, 0.6433], ["Ge", 0.1169, 0.5427, 0.8841], ["O", 0.152, 0.6488, 0.695], ["Ge", 0.8405, 0.2266, 0.7352], ["O", 0.6774, 0.431, 0.7765], ["In", 0.5548, 0.9448, 0.7784], ["O", 0.4924, 0.2295, 0.7451], ["O", 0.5191, 0.5142, 0.7504], ["O", 0.8581, 0.677, 0.96], ["In", 0.9804, 0.1572, 0.6688], ["O", 0.0497, 0.818, 0.874], ["O", 0.6942, 0.8399, 0.9602], ["Ge", 0.9352, 0.8099, 0.7755], ["O", 0.9061, 0.9335, 0.8021], ["Ge", 0.145, 0.6552, 0.6587], ["O", 0.4036, 0.9565, 0.8295], ["O", 0.2902, 0.6337, 0.6435], ["Ge", 0.3087, 0.4856, 0.6561], ["O", 0.178, 0.2149, 0.8039], ["O", 0.5548, 0.7814, 0.7521], ["O", 0.3165, 0.0362, 0.7019], ["Ge", 0.0428, 0.0705, 0.8244], ["O", 0.5136, 0.8561, 0.6925], ["O", 0.024, 0.038, 0.9622], ["In", 0.4812, 0.2166, 0.6685], ["O", 0.5005, 0.5245, 0.9595], ["O", 0.8382, 0.1739, 0.9605], ["Ge", 0.1751, 0.1725, 0.9389], ["Ge", 0.1471, 0.0011, 0.8784], ["O", 0.4761, 0.9832, 0.9578], ["O", 0.1478, 0.47, 0.9155], ["Ge", 0.73, 0.8508, 0.8241], ["In", 0.9958, 0.5578, 0.7243], ["O", 0.0666, 0.9438, 0.7565], ["O", 0.7691, 0.5447, 0.8578], ["O", 0.9458, 0.2349, 0.7654], ["O", 0.4559, 0.4921, 0.6422], ["O", 0.8221, 0.3734, 0.7396], ["In", 0.6829, 0.6645, 0.9389], ["O", 0.5302, 0.6892, 0.91], ["O", 0.1615, 0.5638, 0.7558], ["O", 0.6891, 0.0575, 0.7381], ["O", 0.9958, 0.5087, 0.6435], ["O", 0.3386, 0.6876, 0.9598], ["In", 0.6364, 0.1712, 0.932], ["In", 0.8512, 0.009, 0.9394], ["In", 0.0227, 0.7359, 0.9273], ["O", 0.78, 0.7723, 0.7559], ["O", 0.3885, 0.7449, 0.7961], ["O", 0.174, 0.8131, 0.6431], ["O", 0.6577, 0.3367, 0.6422], ["O", 0.3768, 0.4137, 0.8535], ["In", 0.8172, 0.2178, 0.8107], ["Ge", 0.8284, 0.6772, 0.6798], ["O", 0.4777, 0.307, 0.8137], ["In", 0.5125, 0.0753, 0.864], ["O", 0.7761, 0.969, 0.8972]]}, "structure_after_r2scan": {"lattice_angstrom": [[9.567, 5.524, 0.0], [-9.567, 5.524, 0.0], [0.0, 0.0, 46.504]], "sites_fractional": [["Ga", 0.9955, 0.4982, 0.6025], ["Ga", 0.1671, 0.833, 0.6028], ["Ga", 0.9981, 0.9995, 0.6048], ["Ga", 0.1624, 0.3313, 0.6017], ["Ga", 0.3313, 0.6665, 0.6013], ["Ga", 0.3283, 0.1628, 0.6035], ["Ga", 0.4966, 0.4999, 0.6035], ["Ga", 0.6636, 0.8316, 0.6028], ["Ga", 0.5029, 0.002, 0.6042], ["Ga", 0.6645, 0.3345, 0.603], ["Ga", 0.8312, 0.6668, 0.6046], ["Ga", 0.8317, 0.1697, 0.6032], ["N", 0.1636, 0.665, 0.5894], ["N", 0.3345, 0.9985, 0.5898], ["N", 0.1642, 0.1656, 0.5894], ["N", 0.33, 0.4999, 0.5889], ["N", 0.4959, 0.8332, 0.5892], ["N", 0.4953, 0.332, 0.5901], ["N", 0.6646, 0.665, 0.5899], ["N", 0.832, 0.0009, 0.5903], ["N", 0.6657, 0.1681, 0.5891], ["N", 0.8317, 0.5012, 0.5895], ["N", 1.0, 0.8338, 0.5904], ["N", 0.9982, 0.3346, 0.5888], ["Ga", 0.166, 0.6665, 0.5472], ["Ga", 0.3342, 0.9999, 0.5478], ["Ga", 0.1663, 0.166, 0.5476], ["Ga", 0.3332, 0.4999, 0.5471], ["Ga", 0.4997, 0.8341, 0.5473], ["Ga", 0.4993, 0.3331, 0.5479], ["Ga", 0.6666, 0.6663, 0.5479], ["Ga", 0.8337, 0.0005, 0.548], ["Ga", 0.6666, 0.1668, 0.5475], ["Ga", 0.8329, 0.5004, 0.5477], ["Ga", 0.9997, 0.8335, 0.5481], ["Ga", 0.9995, 0.3334, 0.5472], ["N", 0.0, 0.5, 0.5337], ["N", 0.1667, 0.8333, 0.5337], ["N", 0.0, 0.0, 0.5337], ["N", 0.1667, 0.3333, 0.5337], ["N", 0.3333, 0.6667, 0.5337], ["N", 0.3333, 0.1667, 0.5337], ["N", 0.5, 0.5, 0.5337], ["N", 0.6667, 0.8333, 0.5337], ["N", 0.5, 0.0, 0.5337], ["N", 0.6667, 0.3333, 0.5337], ["N", 0.8333, 0.6667, 0.5337], ["N", 0.8333, 0.1667, 0.5337], ["Ga", 0.0, 0.5, 0.4916], ["Ga", 0.1667, 0.8333, 0.4916], ["Ga", 0.0, 0.0, 0.4916], ["Ga", 0.1667, 0.3333, 0.4916], ["Ga", 0.3333, 0.6667, 0.4916], ["Ga", 0.3333, 0.1667, 0.4916], ["Ga", 0.5, 0.5, 0.4916], ["Ga", 0.6667, 0.8333, 0.4916], ["Ga", 0.5, 0.0, 0.4916], ["Ga", 0.6667, 0.3333, 0.4916], ["Ga", 0.8333, 0.6667, 0.4916], ["Ga", 0.8333, 0.1667, 0.4916], ["N", 0.1667, 0.6667, 0.4779], ["N", 0.3333, 1.0, 0.4779], ["N", 0.1667, 0.1667, 0.4779], ["N", 0.3333, 0.5, 0.4779], ["N", 0.5, 0.8333, 0.4779], ["N", 0.5, 0.3333, 0.4779], ["N", 0.6667, 0.6667, 0.4779], ["N", 0.8333, 1.0, 0.4779], ["N", 0.6667, 0.1667, 0.4779], ["N", 0.8333, 0.5, 0.4779], ["N", 0.0, 0.8333, 0.4779], ["N", 1.0, 0.3333, 0.4779], ["Ga", 0.1667, 0.6667, 0.4358], ["Ga", 0.3333, 1.0, 0.4358], ["Ga", 0.1667, 0.1667, 0.4358], ["Ga", 0.3333, 0.5, 0.4358], ["Ga", 0.5, 0.8333, 0.4358], ["Ga", 0.5, 0.3333, 0.4358], ["Ga", 0.6667, 0.6667, 0.4358], ["Ga", 0.8333, 1.0, 0.4358], ["Ga", 0.6667, 0.1667, 0.4358], ["Ga", 0.8333, 0.5, 0.4358], ["Ga", 0.0, 0.8333, 0.4358], ["Ga", 1.0, 0.3333, 0.4358], ["N", 0.0, 0.5, 0.422], ["N", 0.1667, 0.8333, 0.422], ["N", 0.0, 0.0, 0.422], ["N", 0.1667, 0.3333, 0.422], ["N", 0.3333, 0.6667, 0.422], ["N", 0.3333, 0.1667, 0.422], ["N", 0.5, 0.5, 0.422], ["N", 0.6667, 0.8333, 0.422], ["N", 0.5, 0.0, 0.422], ["N", 0.6667, 0.3333, 0.422], ["N", 0.8333, 0.6667, 0.422], ["N", 0.8333, 0.1667, 0.422], ["Ga", 0.0, 0.5, 0.3799], ["Ga", 0.1667, 0.8333, 0.3799], ["Ga", 0.0, 0.0, 0.3799], ["Ga", 0.1667, 0.3333, 0.3799], ["Ga", 0.3333, 0.6667, 0.3799], ["Ga", 0.3333, 0.1667, 0.3799], ["Ga", 0.5, 0.5, 0.3799], ["Ga", 0.6667, 0.8333, 0.3799], ["Ga", 0.5, 0.0, 0.3799], ["Ga", 0.6667, 0.3333, 0.3799], ["Ga", 0.8333, 0.6667, 0.3799], ["Ga", 0.8333, 0.1667, 0.3799], ["N", 0.1667, 0.6667, 0.3662], ["N", 0.3333, 1.0, 0.3662], ["N", 0.1667, 0.1667, 0.3662], ["N", 0.3333, 0.5, 0.3662], ["N", 0.5, 0.8333, 0.3662], ["N", 0.5, 0.3333, 0.3662], ["N", 0.6667, 0.6667, 0.3662], ["N", 0.8333, 1.0, 0.3662], ["N", 0.6667, 0.1667, 0.3662], ["N", 0.8333, 0.5, 0.3662], ["N", 0.0, 0.8333, 0.3662], ["N", 1.0, 0.3333, 0.3662], ["H", 0.3333, 1.0, 0.3442], ["H", 0.1667, 0.1667, 0.3442], ["H", 0.3333, 0.5, 0.3442], ["H", 0.5, 0.8333, 0.3442], ["H", 0.6667, 0.6667, 0.3442], ["H", 0.6667, 0.1667, 0.3442], ["H", 0.8333, 0.5, 0.3442], ["H", 0.0, 0.8333, 0.3442], ["H", 1.0, 0.3333, 0.3442], ["Ga", 0.9992, 0.4944, 0.9987], ["Ga", 0.1677, 0.8337, 0.0023], ["Ga", 0.007, 0.0049, 0.0015], ["Ga", 0.1665, 0.3325, 0.0012], ["Ga", 0.3346, 0.6681, 0.0006], ["Ga", 0.333, 0.169, 0.9987], ["Ga", 0.5022, 0.4997, 0.9996], ["Ga", 0.6714, 0.8332, 0.0001], ["Ga", 0.4999, 0.0003, 0.9996], ["Ga", 0.6664, 0.3323, 0.9978], ["Ga", 0.8415, 0.6675, 0.9995], ["Ga", 0.8352, 0.1675, 0.0013], ["N", 0.1658, 0.6633, 0.0139], ["N", 0.3361, 0.0029, 0.0137], ["N", 0.1704, 0.1703, 0.0151], ["N", 0.3354, 0.5018, 0.0132], ["N", 0.5035, 0.8347, 0.0132], ["N", 0.5009, 0.3339, 0.0132], ["N", 0.6711, 0.6659, 0.0132], ["N", 0.8361, 0.0005, 0.014], ["N", 0.6662, 0.1648, 0.0132], ["N", 0.8347, 0.4978, 0.013], ["N", 0.0029, 0.8361, 0.0144], ["N", 0.0009, 0.3319, 0.0147], ["Ga", 0.1659, 0.6652, 0.0557], ["Ga", 0.3342, 0.0014, 0.0556], ["Ga", 0.1677, 0.1674, 0.0563], ["Ga", 0.3339, 0.5002, 0.0556], ["Ga", 0.5007, 0.834, 0.0555], ["Ga", 0.5002, 0.3333, 0.0551], ["Ga", 0.6674, 0.6663, 0.0553], ["Ga", 0.8337, 0.0002, 0.0559], ["Ga", 0.6663, 0.1668, 0.0554], ["Ga", 0.8333, 0.4993, 0.055], ["Ga", 0.9998, 0.8334, 0.0561], ["Ga", 0.0002, 0.3336, 0.0561], ["N", 0.0, 0.5, 0.0696], ["N", 0.1667, 0.8333, 0.0696], ["N", 0.0, 0.0, 0.0696], ["N", 0.1667, 0.3333, 0.0696], ["N", 0.3333, 0.6667, 0.0696], ["N", 0.3333, 0.1667, 0.0696], ["N", 0.5, 0.5, 0.0696], ["N", 0.6667, 0.8333, 0.0696], ["N", 0.5, 0.0, 0.0696], ["N", 0.6667, 0.3333, 0.0696], ["N", 0.8333, 0.6667, 0.0696], ["N", 0.8333, 0.1667, 0.0696], ["Ga", 0.0, 0.5, 0.1117], ["Ga", 0.1667, 0.8333, 0.1117], ["Ga", 0.0, 0.0, 0.1117], ["Ga", 0.1667, 0.3333, 0.1117], ["Ga", 0.3333, 0.6667, 0.1117], ["Ga", 0.3333, 0.1667, 0.1117], ["Ga", 0.5, 0.5, 0.1117], ["Ga", 0.6667, 0.8333, 0.1117], ["Ga", 0.5, 0.0, 0.1117], ["Ga", 0.6667, 0.3333, 0.1117], ["Ga", 0.8333, 0.6667, 0.1117], ["Ga", 0.8333, 0.1667, 0.1117], ["N", 0.1667, 0.6667, 0.1255], ["N", 0.3333, 1.0, 0.1255], ["N", 0.1667, 0.1667, 0.1255], ["N", 0.3333, 0.5, 0.1255], ["N", 0.5, 0.8333, 0.1255], ["N", 0.5, 0.3333, 0.1255], ["N", 0.6667, 0.6667, 0.1255], ["N", 0.8333, 1.0, 0.1255], ["N", 0.6667, 0.1667, 0.1255], ["N", 0.8333, 0.5, 0.1255], ["N", 0.0, 0.8333, 0.1255], ["N", 1.0, 0.3333, 0.1255], ["Ga", 0.1667, 0.6667, 0.1675], ["Ga", 0.3333, 1.0, 0.1675], ["Ga", 0.1667, 0.1667, 0.1675], ["Ga", 0.3333, 0.5, 0.1675], ["Ga", 0.5, 0.8333, 0.1675], ["Ga", 0.5, 0.3333, 0.1675], ["Ga", 0.6667, 0.6667, 0.1675], ["Ga", 0.8333, 1.0, 0.1675], ["Ga", 0.6667, 0.1667, 0.1675], ["Ga", 0.8333, 0.5, 0.1675], ["Ga", 0.0, 0.8333, 0.1675], ["Ga", 1.0, 0.3333, 0.1675], ["N", 0.0, 0.5, 0.1813], ["N", 0.1667, 0.8333, 0.1813], ["N", 0.0, 0.0, 0.1813], ["N", 0.1667, 0.3333, 0.1813], ["N", 0.3333, 0.6667, 0.1813], ["N", 0.3333, 0.1667, 0.1813], ["N", 0.5, 0.5, 0.1813], ["N", 0.6667, 0.8333, 0.1813], ["N", 0.5, 0.0, 0.1813], ["N", 0.6667, 0.3333, 0.1813], ["N", 0.8333, 0.6667, 0.1813], ["N", 0.8333, 0.1667, 0.1813], ["Ga", 0.0, 0.5, 0.2234], ["Ga", 0.1667, 0.8333, 0.2234], ["Ga", 0.0, 0.0, 0.2234], ["Ga", 0.1667, 0.3333, 0.2234], ["Ga", 0.3333, 0.6667, 0.2234], ["Ga", 0.3333, 0.1667, 0.2234], ["Ga", 0.5, 0.5, 0.2234], ["Ga", 0.6667, 0.8333, 0.2234], ["Ga", 0.5, 0.0, 0.2234], ["Ga", 0.6667, 0.3333, 0.2234], ["Ga", 0.8333, 0.6667, 0.2234], ["Ga", 0.8333, 0.1667, 0.2234], ["N", 0.1667, 0.6667, 0.2372], ["N", 0.3333, 1.0, 0.2372], ["N", 0.1667, 0.1667, 0.2372], ["N", 0.3333, 0.5, 0.2372], ["N", 0.5, 0.8333, 0.2372], ["N", 0.5, 0.3333, 0.2372], ["N", 0.6667, 0.6667, 0.2372], ["N", 0.8333, 1.0, 0.2372], ["N", 0.6667, 0.1667, 0.2372], ["N", 0.8333, 0.5, 0.2372], ["N", 0.0, 0.8333, 0.2372], ["N", 1.0, 0.3333, 0.2372], ["H", 0.3333, 1.0, 0.2591], ["H", 0.1667, 0.1667, 0.2591], ["H", 0.3333, 0.5, 0.2591], ["H", 0.5, 0.8333, 0.2591], ["H", 0.6667, 0.6667, 0.2591], ["H", 0.6667, 0.1667, 0.2591], ["H", 0.8333, 0.5, 0.2591], ["H", 0.0, 0.8333, 0.2591], ["H", 1.0, 0.3333, 0.2591], ["O", 0.8322, 0.6646, 0.6432], ["Ge", 0.2688, 0.7307, 0.7725], ["In", 0.6433, 0.4159, 0.7278], ["O", 0.5793, 0.7959, 0.853], ["O", 0.8361, 0.7219, 0.9069], ["O", 0.3819, 0.8848, 0.7519], ["O", 0.3502, 0.0801, 0.7859], ["O", 0.0238, 0.1893, 0.9196], ["O", 0.1603, 0.3416, 0.642], ["O", 0.9509, 0.1571, 0.8319], ["O", 0.274, 0.6443, 0.8658], ["O", 0.8835, 0.6841, 0.806], ["O", 0.3366, 0.0977, 0.8733], ["O", 0.995, 0.4663, 0.9598], ["O", 0.9432, 0.6403, 0.7586], ["O", 0.6345, 0.2119, 0.695], ["O", 0.647, 0.316, 0.9595], ["O", 0.0088, 0.3924, 0.8645], ["Ge", 0.8595, 0.5273, 0.7899], ["O", 0.1581, 0.1672, 0.6913], ["Ge", 1.0, 0.3331, 0.9395], ["O", 0.3144, 0.1282, 0.6425], ["O", 0.4636, 0.3445, 0.6975], ["O", 0.8454, 0.1948, 0.6426], ["In", 0.6882, 0.8502, 0.7155], ["O", 0.5949, 0.2652, 0.894], ["Ge", 0.6255, 0.9453, 0.6621], ["In", 0.1516, 0.9779, 0.6708], ["Ge", 0.5376, 0.24, 0.7847], ["O", 0.1501, 0.9761, 0.8302], ["O", 0.6973, 0.6875, 0.6968], ["O", 0.9394, 0.2842, 0.7005], ["In", 0.8172, 0.34, 0.6691], ["In", 0.3939, 0.6349, 0.8341], ["Ge", 0.2723, 0.9481, 0.8123], ["O", 0.242, 0.7898, 0.9124], ["In", 0.169, 0.3738, 0.7703], ["In", 0.9303, 0.1783, 0.8772], ["O", 0.2943, 0.4687, 0.6935], ["O", 0.8484, 0.2747, 0.9122], ["O", 0.3047, 0.319, 0.9158], ["Ge", 0.8671, 0.7113, 0.8698], ["O", 0.1788, 0.8251, 0.963], ["O", 0.6276, 0.1498, 0.7919], ["O", 0.2566, 0.2817, 0.7431], ["Ge", 0.6007, 0.8444, 0.8903], ["O", 0.7845, 0.0028, 0.6833], ["O", 0.8163, 0.5198, 0.6954], ["In", 0.8129, 0.3919, 0.8772], ["O", 0.133, 0.0095, 0.9155], ["O", 0.6296, 0.8194, 0.6409], ["O", 0.0815, 0.0985, 0.864], ["O", 0.3103, 0.1718, 0.9603], ["Ge", 0.2992, 0.3209, 0.7064], ["O", 0.1733, 0.7865, 0.7939], ["Ge", 0.6182, 0.6646, 0.7672], ["O", 0.6179, 0.684, 0.8056], ["O", 0.9873, 0.5739, 0.8976], ["In", 0.4329, 0.3076, 0.8864], ["O", 0.5394, 0.9618, 0.8993], ["In", 0.4988, 0.022, 0.7168], ["In", 0.2684, 0.083, 0.7445], ["Ge", 0.3255, 0.8291, 0.945], ["O", 0.1604, 0.3345, 0.9609], ["O", 0.707, 0.9745, 0.8102], ["O", 0.7338, 0.1955, 0.8541], ["In", 0.3417, 0.5152, 0.9351], ["O", 0.8294, 0.8307, 0.8529], ["O", 0.0099, 0.0106, 0.644], ["Ge", 0.3503, 0.3413, 0.8192], ["O", 0.3343, 0.4745, 0.8008], ["O", 0.9236, 0.4326, 0.8065], ["O", 0.0007, 0.8051, 0.6926], ["O", 0.5358, 0.02, 0.644], ["Ge", 0.1222, 0.5441, 0.8849], ["O", 0.1582, 0.6458, 0.6948], ["Ge", 0.851, 0.2312, 0.7348], ["O", 0.6849, 0.4201, 0.7784], ["In", 0.5644, 0.9382, 0.7789], ["O", 0.501, 0.2158, 0.7465], ["O", 0.5398, 0.5093, 0.7492], ["O", 0.8634, 0.68, 0.9602], ["In", 0.9861, 0.161, 0.6684], ["O", 0.0542, 0.8131, 0.8746], ["O", 0.6972, 0.8377, 0.9605], ["Ge", 0.9436, 0.8059, 0.7761], ["O", 0.9167, 0.9312, 0.8025], ["Ge", 0.1502, 0.657, 0.6585], ["O", 0.4068, 0.9513, 0.8314], ["O", 0.2948, 0.6347, 0.6436], ["Ge", 0.3135, 0.4869, 0.6562], ["O", 0.1853, 0.2121, 0.8044], ["O", 0.5625, 0.776, 0.7519], ["O", 0.321, 0.0364, 0.7027], ["Ge", 0.0491, 0.0697, 0.8249], ["O", 0.5197, 0.8703, 0.6932], ["O", 0.0252, 0.035, 0.9621], ["In", 0.4871, 0.2123, 0.6675], ["O", 0.5035, 0.5221, 0.9598], ["O", 0.8409, 0.1719, 0.9608], ["Ge", 0.1764, 0.1654, 0.9386], ["Ge", 0.153, 0.9973, 0.8777], ["O", 0.4812, 0.9836, 0.958], ["O", 0.1523, 0.4692, 0.916], ["Ge", 0.7374, 0.8436, 0.8236], ["In", 0.0018, 0.5678, 0.7239], ["O", 0.0783, 0.9384, 0.7575], ["O", 0.7725, 0.54, 0.8584], ["O", 0.9573, 0.2388, 0.7644], ["O", 0.4604, 0.4932, 0.6423], ["O", 0.8297, 0.377, 0.7392], ["In", 0.6865, 0.6626, 0.9392], ["O", 0.5358, 0.6864, 0.91], ["O", 0.1684, 0.5661, 0.7562], ["O", 0.6993, 0.0616, 0.7387], ["O", 0.0005, 0.5098, 0.6436], ["O", 0.3425, 0.6871, 0.9599], ["In", 0.6454, 0.1727, 0.9333], ["In", 0.8523, 0.0061, 0.9393], ["In", 0.0302, 0.7444, 0.927], ["O", 0.794, 0.7753, 0.7557], ["O", 0.3949, 0.7423, 0.7968], ["O", 0.1797, 0.8155, 0.6433], ["O", 0.6631, 0.3391, 0.6421], ["O", 0.3816, 0.4114, 0.854], ["In", 0.8225, 0.2157, 0.812], ["Ge", 0.8345, 0.6845, 0.6798], ["O", 0.4847, 0.3041, 0.8152], ["In", 0.5191, 0.0746, 0.8651], ["O", 0.7811, 0.9668, 0.8968]]}, "definitions": "The barrier for holes is the channel's valence edge less the insulator's, and that for electrons is the insulator's conduction edge less the channel's. By our own rule, the glass's valence edge passes over one filled level for every 20 anions, which in oxides usually puts it 0.2 to 0.7 eV under the highest, and with nitrogen can put it further. Its conduction edge passes over up to as many empty levels that are spread over fewer than ten atoms.", "run_times": ["r²SCAN and HSE06 on the channel's crystal (4 atoms): 11 s on 16 vCPUs (Intel Xeon).", "melt, quench and vibrations of the glass with PET-MAD, 6 runs (110 atoms): 1,617 to 2,341 s each on 4 vCPUs (AMD EPYC).", "r²SCAN relaxation of the glass in the DFT code, 6 runs (110 atoms): 145 to 661 s each on 16 vCPUs (AMD EPYC).", "levels of the glass in the DFT code, once with HSE06 and twice with dielectric-dependent PBE0, 6 runs (110 atoms): 272 to 592 s each on 16 vCPUs (AMD EPYC, Intel Xeon).", "melt and quench of the insulator on the channel with PET-MAD, 10 runs (298 atoms): 800 to 2,537 s each on 16 vCPUs (AMD EPYC, Intel Xeon).", "r²SCAN relaxation of the stack in the DFT code, 10 runs (388 atoms): 312 to 782 s each on 16 vCPUs (AMD EPYC, Intel Xeon)."]}